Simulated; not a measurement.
{"title": "Diffusion of Zn through NiAl, by Al vacancies", "series": ["Guests in NiAl, on the Al site", "Zn in intermetallic compounds, on a host atom's site"], "method": "Plane-wave PAW DFT in our DFT code, in a neutral periodic cell of the ideal crystal, of fixed size, at 0 K, with no zero-point energy or spin–orbit coupling. The learned potential PET-OMat-S 1.0 proposed starting structures, and gives none of the values. r²SCAN relaxed them with quicker settings: a 2×2×2 k-mesh, a smearing of 0.2 eV, coarser grids, larger cores for a host's late metals, and plane waves that fade out around 390 eV. r²SCAN's energies are single points at those structures, on a 6×6×6 mesh (interpolated from a coarser one) with that cutoff at 510 eV and a search for lower electronic and magnetic states, and are extrapolated from a smearing of 0.1 eV to none. PBEsol, RPBE and optB86b-vdW gave single points on the coarse mesh, with spin only where r²SCAN has moments and with those structures stretched to each one's own lattice, and take r²SCAN's correction for the mesh.", "search": "The potential found 10 forms and tried 56 paths between them. r²SCAN then made 18 relaxations, screened the saddles that could matter by single points, and made 4 climbing-image elastic bands, from bent starts. No saddle's vibrations were calculated. The search allows one vacancy, within 5.2 Å of the guest, and at most one host atom on a wrong site, so it leaves out clusters of vacancies. This is diffusion through the perfect lattice, while in a real film grain boundaries are often much faster.", "definitions": "The migration barrier is the highest saddle of the lowest path found on which the guest can travel without end, over the defect's lowest form. The pair has to travel as a whole, so the vacancy must also get round the guest, or leave it and come back. A binding energy is positive where the two attract. The activation energies are the highest saddle over the lone guest on its site, with and without the cost of making the vacancy, and hold at low temperature while few guests are paired. But where a vacancy costs less than the binding energy, most guests on these sites are paired in equilibrium, so the one with equilibrium vacancies counts from the pair, and equals the migration barrier. Clusters aren't allowed for. A guest that prefers another sort of site has to pay that difference too. A removed host atom goes to a reservoir at either of two limits. Each is where the host meets that pure element (face-centred cubic Ni; face-centred cubic Al) or, if that comes first, where the other element's vacancies cost nothing. Each method has its own limits, which are named as in r²SCAN. These are outer bounds, which ignore antisites, the host's other compounds and any that the guest would form. A relaxation volume is by how much the defect would swell a free crystal, and directions are on the conventional cell's three axes.", "known_errors": "Against measurements, the main method's activation energies with equilibrium vacancies, taken at a pure element's chemical potential or midway between the two and not at these records' narrower limits, were 51% off on average (2.25 eV, and at worst 101% too high, for Mo in MoSi₂) for 10 cases in TiC, ZrC, NbC, NiAl, MoSi₂, TiSi₂, CoSi₂ and TiN, and 9 were too high. That misses our mark for the values. The other functionals erred alike. The cell's size and the search's limits explain a part. The rest, which wasn't tested, is probably that real samples are off stoichiometry, and diffuse by clusters of defects or along boundaries. So diffusion in a real film may be many decades faster. The barrier wasn't checked apart from the other terms. In tests, a final mesh 1.6 times as dense moved 9 barriers by 0.01 eV on average (0.4% of their size, and 0.03 eV at most), and 21 vacancies' formation energies by 0.03 eV on average (1.4% of their size, and 0.13 eV at most). Cells of twice the size moved 14 barriers by 0.09 eV on average (3.0% of their size, and 0.39 eV at most), and 12 vacancies' formation energies by 0.07 eV on average (2.3% of their size, and 0.29 eV at most). VASP in our DFT code's place moved 7 barriers by 0.01 eV on average (0.3% of their size, and 0.02 eV at most), and 4 vacancies' formation energies by 0.01 eV on average (0.3% of their size, and 0.02 eV at most). The search can miss a lower path or form. Of 53 routes that a test searched again, twice as hard and with other potentials, 4 ended with a saddle or a resting form over 0.1 eV lower, and 2 with one that much higher, by up to 23% of the barrier. Binding energies are less sure in proportion. The denser mesh moved 7 of them by 0.03 eV on average (9% of their size, and 0.06 eV at most), and the larger cells moved 10 by 0.04 eV (10%, and 0.14 eV at most).", "doubts": ["Some of these results are doubtful; see the notes after them."], "host": {"name": "NiAl", "structure": "CsCl type", "space_group": "Pm-3m (221)", "r²SCAN lattice constants, Å": [2.864, 2.864, 2.864], "r²SCAN bulk modulus, GPa": 176, "supercell": "108 sites, at least 12.15 Å from their images", "formation energy, eV per atom": {"r²SCAN": -0.67, "PBEsol": -0.67, "RPBE": -0.64, "optB86b-vdW": -0.66}, "r²SCAN mean Bader charges, e": {"Ni": -1.94, "Al": 1.94}, "r²SCAN chemical potentials, in eV from the pure elements'": {"Ni-rich": {"Ni": 0.0, "Al": -1.34}, "Al-rich (where Ni vacancies cost nothing)": {"Ni": -1.06, "Al": -0.29}}}, "values": {"migration barrier, eV": {"r²SCAN": 2.15, "PBEsol": 2.06, "RPBE": 1.8, "optB86b-vdW": 1.87}, "vacancy's formation energy, eV": {"against pure Al": {"r²SCAN": 2.3, "PBEsol": 2.22, "RPBE": 2.08, "optB86b-vdW": 2.13}, "Ni-rich": {"r²SCAN": 0.96, "PBEsol": 0.88, "RPBE": 0.81, "optB86b-vdW": 0.82}, "Al-rich (where Ni vacancies cost nothing)": {"r²SCAN": 2.01, "PBEsol": 2.0, "RPBE": 1.86, "optB86b-vdW": 1.88}}, "activation energy with equilibrium vacancies, eV": {"Ni-rich": {"r²SCAN": 3.02, "PBEsol": 2.87, "RPBE": 2.53, "optB86b-vdW": 2.62}, "Al-rich (where Ni vacancies cost nothing)": {"r²SCAN": 4.08, "PBEsol": 3.99, "RPBE": 3.57, "optB86b-vdW": 3.68}}, "the lone vacancy": "It rebuilds itself, which gains 0.47 eV in r²SCAN with the quicker settings. Empty or shared site: Ni. An atom of Ni stands on a site of Al.", "binding energy of the lowest pair, eV": {"r²SCAN": 0.08, "PBEsol": 0.07, "RPBE": 0.08, "optB86b-vdW": 0.07}, "activation energy at a fixed concentration of vacancies, eV": {"r²SCAN": 2.07, "PBEsol": 1.99, "RPBE": 1.72, "optB86b-vdW": 1.8}, "the path's highest hop that moves the guest": {"in which": "the guest moves 2.82 Å", "its top over the lowest pair, eV": {"r²SCAN": 1.91, "PBEsol": 1.92, "RPBE": 1.58, "optB86b-vdW": 1.71}}, "directions": "That barrier is for travel in all three dimensions.", "agreement": "r²SCAN, PBEsol, RPBE and optB86b-vdW put the migration barrier from 1.80 to 2.15 eV, a spread of 16% of r²SCAN's value."}, "rates": {"about": "Each is log₁₀ of a rate in s⁻¹, as ν exp(−E/kT) with that functional's energy. ν is 6 THz, the frequency in a sine-shaped well of the limiting hop's r²SCAN height, length and mass. That leaves out the entropy and the number of equivalent hops, which can add two or more decades, and an error of 0.1 eV is 0.75 decades at 400 °C.", "one pair's passages over the highest saddle": {"100 °C": {"r²SCAN": -16.2, "PBEsol": -15.1, "RPBE": -11.5, "optB86b-vdW": -12.5}, "400 °C": {"r²SCAN": -3.3, "PBEsol": -2.7, "RPBE": -0.7, "optB86b-vdW": -1.2}, "800 °C": {"r²SCAN": 2.7, "PBEsol": 3.1, "RPBE": 4.3, "optB86b-vdW": 4.0}}}, "the lowest form, in r²SCAN": {"form": "The guest is on a site of Al, 0.07 Å from its centre. Empty or shared site: Ni (2.4 Å from the guest). An atom of Ni (3.9 Å from the guest) stands on a site of Al.", "guest's nearest atoms' distances, Å": {"Ni": [2.5, 2.5, 2.5, 2.5, 2.5, 2.51, 2.57], "Al": [2.75, 2.75, 2.76, 2.89, 2.89, 2.9]}, "guest's Bader charge, e": 0.08, "guest's Bader volume, Å³": 12.6, "guest's moment, μB": 0.0, "relaxation volume, Å³": -7.0, "atoms around the guest (x y z from it, Å)": "Ni 1.41 -1.46 1.46; Ni -1.46 1.41 1.46; Ni -1.47 -1.47 -1.40; Ni 1.42 -1.52 -1.39; Ni -1.52 1.42 -1.39; Ni 1.39 1.39 1.57; Ni -1.48 -1.48 1.49; Al 2.75 0.11 -0.01; Al 0.11 2.75 -0.01; Al 0.00 0.00 -2.76; Al -0.04 -2.89 0.05; Al -2.89 -0.04 0.05; Al -0.05 -0.05 2.90"}, "the highest saddle, in r²SCAN": {"on a hop in which": "an atom of Al moves 2.8 Å", "that atom's nearest atoms' distances, Å": {"Ni": [2.27, 2.27, 2.28, 2.28]}, "guest's nearest atoms' distances, Å": {"Ni": [2.48, 2.48, 2.48, 2.48, 2.52, 2.52, 2.53, 2.53], "Al": [2.8, 2.86, 2.88, 2.89, 2.89, 3.17]}, "guest's Bader charge, e": 0.17, "guest's Bader volume, Å³": 11.7, "guest's moment, μB": 0.0, "relaxation volume, Å³": -0.4, "atoms around the guest (x y z from it, Å)": "Ni 1.43 1.43 1.43; Ni -1.43 1.43 1.43; Ni 1.62 -1.42 1.24; Ni -1.62 -1.42 1.24; Ni -1.47 -1.42 -1.48; Ni 1.47 -1.42 -1.48; Ni -1.43 1.47 -1.48; Ni 1.43 1.47 -1.48; Al 0.00 -2.80 0.01; Al 0.00 2.86 -0.01; Al 0.00 0.02 -2.88; Al -2.89 0.07 -0.06; Al 2.89 0.07 -0.06; Al 0.00 -1.41 2.84"}, "path": {"about": "Energies here are r²SCAN's with the quicker settings, over form A, which is the lowest with the final ones. These hops can be repeated without end, and each round advances the guest by 1.65 Å along [1 -1 1] on average.", "forms": {"A": {"energy, eV": 0.0, "form": "The guest is on a site of Al, 0.07 Å from its centre. Empty or shared site: Ni (2.4 Å from the guest). An atom of Ni (3.9 Å from the guest) stands on a site of Al."}, "B": {"energy, eV": 0.55, "form": "The guest is on a site of Al, 0.01 Å from its centre. Empty site: Al (4.0 Å from the guest)."}, "C": {"energy, eV": 0.56, "form": "The guest is on a site of Al, 0.02 Å from its centre. Empty site: Al (2.8 Å from the guest)."}}, "hops": [{"from": "A", "to": "B", "in which": "an atom of Ni moves 2.34 Å", "top, eV": 1.05}, {"from": "B", "to": "C", "in which": "an atom of Al moves 2.8 Å", "top, eV": 2.12}, {"from": "C", "to": "C", "in which": "the guest moves 2.82 Å", "top, eV": 1.9}, {"from": "C", "to": "B", "in which": "an atom of Al moves 2.8 Å", "top, eV": 2.12}, {"from": "B", "to": "A", "in which": "an atom of Ni moves 2.34 Å", "top, eV": 1.05}]}, "notes_on_the_results": {"doubts": ["A host atom's hop limits the path, and atoms can take wrong sites well under its top. Cycles with two host atoms on wrong sites weren't tried, so the barrier is an upper bound."]}, "run_times": ["r²SCAN relaxation of the perfect supercell, in our DFT code (108 atoms): 32 s on 16 vCPUs (AMD EPYC).", "r²SCAN single points at the full cutoff, on the fine mesh with a search for lower electronic states, and on the coarse mesh, in our DFT code, 6 runs (107 to 108 atoms): 1,017 to 1,543 s each on 16 vCPUs (AMD EPYC).", "single points in PBEsol, RPBE, optB86b-vdW, in our DFT code, 4 runs (107 to 108 atoms): 93 to 493 s each on 8 vCPUs (AMD EPYC).", "relaxations of a reference crystal or molecule in each functional, in our DFT code, 8 runs (1 to 4 atoms): 4 to 18 s each on 8 vCPUs (AMD EPYC).", "a search for forms and paths with the learned potential PET-OMat-S 1.0, which only proposes structures (107 atoms): 390 s on 8 vCPUs (AMD EPYC).", "a stretch of the search for the lowest path, which is many r²SCAN relaxations and elastic bands, in our DFT code (107 atoms): 739 s on 16 vCPUs (AMD EPYC).", "r²SCAN single points at the full cutoff, on the fine mesh with a search for lower electronic states, and on the coarse mesh, in our DFT code (107 atoms): 444 s on 32 vCPUs (AMD EPYC).", "a search for single sites' forms with the learned potential PET-OMat-S 1.0, which only proposes structures, 2 runs (107 to 108 atoms): 26 to 195 s each on 4 vCPUs (AMD EPYC).", "r²SCAN relaxations of one site, in our DFT code, 2 runs (107 to 108 atoms): 31 to 54 s each on 8 vCPUs (AMD EPYC)."]}